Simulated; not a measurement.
{"material": "amorphous SiO₂/largely crystalline HfO₂ with an oxide layer of 50% La and 50% Zr, at 3.6×10¹⁴ cations/cm²", "family": "thinner and thicker dipole layers between amorphous silica and largely crystalline hafnia", "design": {"dopant": "La", "codopant": "Zr", "share": 50, "cations": 4}, "added_cations_1e14_per_cm2": {"La": 1.81, "Zr": 1.81}, "method": "Learned potentials made this structure. NEP89 quenched the two films, and PET-MAD relaxed them, and then, with every mass set to 25 u, melted the middle of the stack at 5000 K, held it at 3200 K for 4.5 ps, cooled it to 1400 K in 9 ps and then to 100 K, and relaxed it. r²SCAN at 500 eV (PAW, Γ point, dipole correction) then relaxed it for up to 12 steps, towards 0.12 eV/Å. Atoms tagged 0 stayed where the potentials put them, and those tagged 2 moved as one body. The undoped stacks' and crystalline oxides' values were calculated beforehand in the DFT code, with the same PAW files. A threshold shift is the vacuum step of a blank, which is the same stack with a layer of HfO₂, less this stack's. The blank's layer has as many cations as this one. What HSE06 adds to the blank is taken from a blank with eight. No cell was tested for whether bonds still join the silica to the hafnia.", "check_against_measurements": "At this dose the method failed its check. With La, Al and Y, mean shifts from the blank were 0.165 V off, where predicting no shift gives 0.166, though the three came out in the measured order. From the stack with no layer, which wasn't the check's zero, they were 0.05 V off. The measured values were interpolated or scaled from other doses, and the other elements and quantities are unchecked at this one. Measured with La alone, in other stacks: −55 mV for each 10¹⁴/cm² (Suarez-Segovia et al., IEEE Electron Device Letters), and −0.35 V from a cap of unknown dose (Sato et al., VLSI Symposium 2008). No measured shift was compared for Zr.", "limits": "There is no silicon channel, gate metal or fixed charge, and the layer was put at the interface by hand. The potentials have no explicit long-range electrostatics. PET-MAD's energies favour large dipoles more than r²SCAN's do, so it probably exaggerates differences between layers. The slab's free faces can set its gap. The melt's height is fixed by an assumed volume for each oxide, which the added thickness mostly repeats.", "note": "This is one small glass. Its step scatters from glass to glass by 0.6 to 1.2 V, depending on the layer, so only the mean of many is a prediction. A state's shares are as the DFT code divides it among the atoms, and another division would give other shares.", "zero_of_the_shifts": "The blank only adds HfO₂ to HfO₂, which should shift nothing, yet its vacuum step lies 0.21 ± 0.05 V from that of the stack with no layer, for an unknown cause. So the zero of these shifts is unsure by about that much, and those from the blank were mostly more negative than the measured ones.", "threshold_shift_of_all_cells_V": {"mean": -0.257, "standard_error": 0.071, "cells": 127, "mean_from_the_stack_with_no_layer": -0.046}, "r2SCAN": {"vacuum_step_hafnia_less_silica_eV": -1.322, "slab_gap_eV": 4.04, "highest_filled_state_shares": {"Si": 0.0, "O": 0.94, "Hf": 0.05, "Zr": 0.0, "La": 0.0}, "lowest_empty_state_shares": {"Si": 0.0, "O": 0.34, "Hf": 0.19, "Zr": 0.47, "La": 0.0}, "threshold_shift_V": -0.391, "largest_force_left_eV_per_angstrom": 0.11, "dopants": {"La": {"effective_coordination_number": 4.6, "oxygen_bond_angstrom": 2.385, "share_of_its_oxygens_on_Si": 0.5, "share_of_its_oxygens_on_Hf": 0.8}, "Zr": {"effective_coordination_number": 5.48, "oxygen_bond_angstrom": 2.107, "share_of_its_oxygens_on_Si": 0.09, "share_of_its_oxygens_on_Hf": 0.91}}, "Si_O_Si_bridges": 42, "oxygens_on_one_Si": 12, "O_O_bonds": 0}, "structure_from_the_learned_potentials": {"cell_angstrom": [10.5, 10.5, 29.0], "elements": "Si O Si O O O O Si Si Si O Si Si O O O O O Si O O O Si Si O O Si O O Si Si O Si O O O O O Si O O Si O O O O O Si Si O O O O Si Si O O O O O O Si Si O O O O Si O Si O O O Hf Hf O Hf Hf O Hf Hf O O O O O O O O O Hf Hf Hf O O O O O O O Hf Hf Hf Hf O O O O Hf O O O Hf O O Hf O O O O O Hf O O O O O Hf O O O O Hf O Hf Hf Hf Hf O O O O O Hf O O Zr Zr O O O O O La La", "tags": "11111001000011011001110101010110000100111000010100101100000111001011101122211121121121111122211112121112121211111212221211212212111211111211122111111111111", "positions_angstrom": [[7.36, 5.608, 10.201], [9.063, 4.808, 18.112], [2.08, 3.565, 11.176], [4.577, 0.169, 11.461], [9.842, 0.098, 10.274], [4.228, 0.771, 6.407], [3.615, 0.023, 8.762], [10.03, 6.612, 10.457], [8.544, 1.323, 6.523], [1.654, 8.799, 7.027], [7.317, 7.693, 6.504], [6.32, 3.353, 6.559], [0.557, 3.458, 13.855], [7.367, 4.001, 9.919], [10.498, 6.438, 8.948], [8.843, 5.657, 10.858], [9.461, 8.099, 10.699], [3.289, 8.769, 6.858], [4.272, 9.977, 7.377], [6.28, 6.209, 11.214], [2.429, 0.092, 13.011], [9.457, 3.228, 14.289], [1.027, 1.058, 6.238], [5.96, 3.378, 9.481], [3.034, 5.487, 8.424], [7.175, 0.333, 10.209], [7.544, 6.204, 7.147], [0.871, 6.342, 11.32], [8.376, 9.32, 8.387], [6.033, 0.952, 11.24], [9.42, 8.411, 13.79], [3.107, 3.1, 7.533], [0.102, 6.146, 7.368], [7.594, 2.522, 5.974], [7.888, 10.376, 6.107], [1.359, 8.848, 11.209], [9.104, 5.886, 6.84], [1.35, 9.315, 8.569], [3.059, 0.782, 11.71], [7.727, 3.573, 16.303], [0.853, 3.652, 12.251], [2.081, 4.222, 8.068], [1.308, 1.248, 7.844], [0.946, 4.78, 7.061], [2.177, 1.953, 5.46], [3.054, 2.407, 11.768], [8.712, 1.345, 8.167], [9.114, 9.821, 16.487], [7.343, 9.203, 7.107], [6.665, 4.953, 6.566], [0.73, 4.943, 14.638], [1.139, 9.95, 5.98], [3.79, 6.314, 19.324], [3.709, 5.58, 9.892], [8.544, 0.18, 9.291], [5.803, 9.532, 7.499], [6.145, 2.661, 8.038], [0.892, 7.412, 6.719], [7.179, 6.339, 8.726], [3.982, 0.534, 15.254], [1.592, 3.626, 9.583], [2.073, 7.419, 11.492], [2.012, 0.276, 8.955], [4.918, 3.121, 5.722], [3.11, 4.84, 11.226], [10.025, 1.533, 5.878], [1.947, 0.687, 10.485], [10.308, 9.362, 11.219], [4.999, 4.687, 9.497], [3.613, 2.255, 6.233], [3.422, 7.128, 10.495], [5.606, 8.442, 14.49], [2.131, 9.655, 21.691], [9.137, 7.983, 22.821], [0.398, 5.547, 21.213], [0.515, 6.236, 19.183], [9.242, 2.528, 20.508], [7.208, 7.299, 15.241], [9.146, 4.557, 21.718], [1.886, 6.82, 14.98], [5.557, 7.472, 18.801], [7.387, 6.738, 22.949], [3.888, 8.414, 17.979], [7.265, 1.189, 20.423], [5.635, 1.591, 22.395], [3.612, 5.791, 14.744], [2.098, 2.347, 18.693], [8.804, 6.467, 16.317], [3.892, 3.756, 20.122], [5.89, 2.425, 18.456], [3.878, 0.256, 22.228], [7.379, 0.255, 22.24], [5.634, 7.992, 22.815], [0.403, 3.509, 16.903], [3.326, 3.846, 16.999], [9.142, 8.755, 17.708], [2.641, 8.718, 15.465], [3.889, 9.178, 23.531], [5.27, 0.225, 17.395], [9.137, 1.587, 22.411], [0.753, 0.722, 18.303], [1.963, 0.317, 14.935], [1.655, 4.315, 18.034], [3.897, 5.55, 21.211], [5.655, 5.382, 17.532], [2.136, 1.591, 22.393], [5.242, 2.797, 15.566], [2.126, 7.084, 21.014], [7.0, 0.436, 18.504], [3.935, 1.283, 20.466], [7.883, 0.382, 16.638], [1.393, 2.206, 14.459], [2.237, 2.664, 20.717], [5.648, 4.564, 21.708], [9.19, 1.462, 18.722], [0.376, 0.253, 22.238], [5.628, 7.084, 21.009], [3.887, 6.736, 22.952], [0.257, 7.785, 14.373], [0.383, 9.173, 23.54], [2.636, 7.326, 12.983], [4.829, 4.722, 15.841], [7.376, 9.176, 23.54], [1.825, 6.378, 17.067], [2.146, 4.561, 21.71], [0.388, 6.732, 22.958], [7.315, 6.216, 19.211], [7.402, 5.548, 21.211], [7.436, 3.672, 20.102], [5.479, 2.3, 10.534], [1.252, 9.365, 18.798], [5.636, 9.656, 21.679], [4.067, 1.812, 16.989], [0.031, 0.072, 16.3], [9.479, 4.524, 15.985], [7.111, 4.171, 18.12], [5.548, 2.652, 20.662], [2.133, 7.987, 22.82], [6.707, 1.216, 12.674], [6.613, 9.151, 19.176], [0.511, 1.192, 20.427], [9.14, 7.08, 21.013], [9.131, 9.651, 21.694], [2.2, 7.605, 18.813], [9.803, 9.616, 12.755], [2.303, 0.799, 16.929], [9.142, 6.845, 18.477], [4.547, 9.182, 16.104], [8.248, 7.374, 13.451], [8.63, 9.131, 15.079], [6.2, 7.924, 16.888], [6.28, 5.651, 14.68], [0.46, 3.738, 20.012], [4.971, 6.852, 12.865], [7.314, 1.866, 14.667]]}, "structure_after_r2SCAN": {"cell_angstrom": [10.5, 10.5, 29.0], "elements": "Si O Si O O O O Si Si Si O Si Si O O O O O Si O O O Si Si O O Si O O Si Si O Si O O O O O Si O O Si O O O O O Si Si O O O O Si Si O O O O O O Si Si O O O O Si O Si O O O Hf Hf O Hf Hf O Hf Hf O O O O O O O O O Hf Hf Hf O O O O O O O Hf Hf Hf Hf O O O O Hf O O O Hf O O Hf O O O O O Hf O O O O O Hf O O O O Hf O Hf Hf Hf Hf O O O O O Hf O O Zr Zr O O O O O La La", "tags": "11111001000011011001110101010110000100111000010100101100000111001011101122211121121121111122211112121112121211111212221211212212111211111211122111111111111", "positions_angstrom": [[7.442, 5.633, 10.198], [9.576, 5.158, 18.074], [2.185, 3.628, 11.126], [4.69, 0.232, 11.456], [9.912, 0.135, 10.174], [4.228, 0.771, 6.407], [3.615, 0.023, 8.762], [10.118, 6.667, 10.477], [8.544, 1.323, 6.523], [1.654, 8.799, 7.027], [7.317, 7.693, 6.504], [6.32, 3.353, 6.559], [0.895, 3.687, 13.857], [7.459, 4.032, 9.884], [10.498, 6.438, 8.948], [8.914, 5.725, 10.879], [9.588, 8.169, 10.716], [3.289, 8.769, 6.858], [4.272, 9.977, 7.377], [6.365, 6.212, 11.226], [2.584, 0.198, 13.004], [9.818, 3.456, 14.328], [1.027, 1.058, 6.238], [6.035, 3.422, 9.466], [3.034, 5.487, 8.424], [7.228, 0.335, 10.252], [7.544, 6.204, 7.147], [0.991, 6.419, 11.3], [8.376, 9.32, 8.387], [6.14, 1.033, 11.281], [9.801, 8.71, 13.784], [3.107, 3.1, 7.533], [0.102, 6.146, 7.368], [7.594, 2.522, 5.974], [7.888, 10.376, 6.107], [1.508, 8.902, 11.142], [9.104, 5.886, 6.84], [1.35, 9.315, 8.569], [3.162, 0.851, 11.666], [8.146, 3.911, 16.288], [1.009, 3.765, 12.235], [2.081, 4.222, 8.068], [1.308, 1.248, 7.844], [0.946, 4.78, 7.061], [2.177, 1.953, 5.46], [3.175, 2.469, 11.678], [8.712, 1.345, 8.167], [9.555, 10.158, 16.431], [7.343, 9.203, 7.107], [6.665, 4.953, 6.566], [1.082, 5.211, 14.568], [1.139, 9.95, 5.98], [4.34, 6.726, 19.274], [3.796, 5.622, 9.842], [8.544, 0.18, 9.291], [5.803, 9.532, 7.499], [6.145, 2.661, 8.038], [0.892, 7.412, 6.719], [7.179, 6.339, 8.726], [4.363, 0.881, 15.178], [1.611, 3.64, 9.575], [2.222, 7.475, 11.417], [2.012, 0.276, 8.955], [4.918, 3.121, 5.722], [3.2, 4.901, 11.169], [10.025, 1.533, 5.878], [1.996, 0.73, 10.483], [10.465, 9.451, 11.135], [5.081, 4.731, 9.438], [3.613, 2.255, 6.233], [3.538, 7.184, 10.393], [6.026, 8.771, 14.433], [2.684, 10.066, 21.641], [9.69, 8.395, 22.771], [0.951, 5.958, 21.163], [1.029, 6.62, 19.152], [9.77, 2.921, 20.445], [7.59, 7.586, 15.196], [9.7, 4.969, 21.668], [2.279, 7.141, 14.944], [6.069, 7.921, 18.747], [7.941, 7.15, 22.899], [4.37, 8.822, 17.924], [7.814, 1.604, 20.376], [6.188, 2.003, 22.346], [4.012, 6.146, 14.708], [2.634, 2.695, 18.629], [9.206, 6.776, 16.279], [4.443, 4.16, 20.084], [6.404, 2.832, 18.44], [4.431, 0.668, 22.178], [7.932, 0.667, 22.19], [6.188, 8.404, 22.765], [0.867, 3.822, 16.852], [3.774, 4.214, 16.959], [9.598, 9.1, 17.654], [3.11, 8.996, 15.395], [4.443, 9.59, 23.481], [5.762, 0.654, 17.288], [9.691, 1.999, 22.361], [1.249, 1.056, 18.285], [2.347, 0.589, 14.932], [2.089, 4.666, 17.98], [4.451, 5.962, 21.161], [6.15, 5.767, 17.42], [2.69, 2.003, 22.343], [5.648, 3.145, 15.495], [2.679, 7.496, 20.964], [7.482, 0.88, 18.44], [4.488, 1.683, 20.418], [8.376, 0.769, 16.595], [1.795, 2.481, 14.454], [2.797, 3.062, 20.657], [6.201, 4.976, 21.658], [9.716, 1.848, 18.677], [0.93, 0.665, 22.188], [6.181, 7.495, 20.959], [4.44, 7.148, 22.902], [0.655, 8.155, 14.4], [0.936, 9.585, 23.49], [2.86, 7.445, 12.884], [5.248, 5.071, 15.782], [7.93, 9.588, 23.49], [2.259, 6.699, 17.021], [2.7, 4.973, 21.66], [0.941, 7.144, 22.908], [7.821, 6.627, 19.144], [7.956, 5.96, 21.161], [7.976, 4.088, 20.061], [5.601, 2.38, 10.572], [1.728, 9.7, 18.794], [6.19, 10.068, 21.629], [4.473, 2.171, 16.936], [0.499, 0.366, 16.265], [9.907, 4.831, 15.959], [7.584, 4.572, 18.074], [6.102, 3.068, 20.63], [2.687, 8.398, 22.77], [6.856, 1.321, 12.69], [7.071, 9.611, 19.123], [1.054, 1.588, 20.377], [9.693, 7.492, 20.963], [9.684, 10.062, 21.644], [2.711, 7.964, 18.768], [10.07, 9.851, 12.663], [2.784, 1.038, 16.937], [9.654, 7.204, 18.411], [5.0, 9.563, 16.039], [8.674, 7.623, 13.463], [9.02, 9.477, 15.041], [6.674, 8.35, 16.841], [6.644, 5.988, 14.572], [1.016, 4.134, 19.952], [5.244, 7.238, 12.808], [7.647, 2.183, 14.584]]}, "run_times": ["melt and quench of 2 cells with the learned potential PET-MAD, 64 runs (155 atoms): 3,767 to 5,596 s each on 4 vCPUs (AMD EPYC, Intel Xeon).", "r²SCAN relaxation, 128 runs (155 atoms): 109 to 782 s each on 16 vCPUs (AMD EPYC, Intel Xeon).", "HSE06 single point, 3 runs (155 atoms): 532 to 714 s each on 16 vCPUs (AMD EPYC, Intel Xeon)."]}